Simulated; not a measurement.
{"capacitor": "A film of wurtzite Al₀.₆₇Sc₀.₃₃N (0001), 8 cation planes thick, at the polar bulk's lattice, between Mo(110) electrodes, with Ga in place of all the outermost cations at the top face", "model": "It's a periodic stack at 0 K, which starts as one domain with abrupt, coherent interfaces, though the search may move their outermost anions. One slab of the electrode joins the film's top to the next image's bottom, which shorts the capacitor. The cell's area is 82.9 Å², each plane has 9 of the film's cations, and the electrodes are strained onto it. The alloy is one ordered arrangement, with the same composition in every layer, and its rarer cations in zigzag chains of neighbours across the film, so its gap can differ from a random alloy's. Unless a change is named, the film starts stoichiometric, in whole bilayers. Polarisation is counted from the flat, layered form's, so it points to the metal-polar face.", "method": "Plane-wave PAW DFT in VASP 6.6.1 at 520 eV, with 3 irreducible k-points, Gaussian smearing of 0.15 eV and no spin. For each face the learned potential PET-MAD proposed structures, from a basin-hopping search of the registry and the outermost atoms' places, at one orientation of the electrode. Where it found several low ones, they were ranked by three DFT steps each, in a film of 6 cation planes whose middle was held as in the bulk. The whole stack's atoms and its third cell vector were then relaxed in r²SCAN+rVV10, with PET-MAD proposing the steps. Every other method is a single point on that structure. A barrier is the distance from the Fermi level to the film's band edge, extrapolated to its outermost cations along the straight line of the electrostatic potential at its middle's atoms, whose slope is the field. In a polar (001) fluorite that line is fitted with a tail from each face, which falls to 31% a plane, so its field is the one that the middle would have without the faces' distortions. r²SCAN+rVV10's edges are those of a crystal that repeats the film's middle, on a Γ-centred mesh and without spin–orbit coupling. Each other method's edges are those, moved by its difference from r²SCAN+rVV10 in the bulk. r²SCAN+rVV10, PBEsol, LDA and RPBE, whose gaps are too small, are each self-consistent in the whole stack. The values with HSE06's edges keep r²SCAN+rVV10's potential and Fermi level in the stack. The polarisation is the Berry phase of the crystal that repeats the middle, and the displacement field adds the electrons' response to the film's field, by PBEsol's optical permittivity. A layer's offset is null where it lacks a fifth or more of the bulk's anions. A contact is a pair within 1.2 times the sum of its covalent radii, and isn't a bond where anions lie between two metals.", "known_errors": "These ideal interfaces miss our marks against measured ones, which are rough, oxidised and full of defects. Our 52 barriers with HSE06's edges are a mean of 0.6 eV (28%) off, counting three that we couldn't calculate as wholly wrong, and their changes between electrodes 0.47 eV (94%), with 71% of signs right. In GaN the Fermi level always came out too near the valence band, by up to 1.2 eV. In our own tests, HSE06 in the whole stack differed from its edges alone by a mean of 0.15 eV, and by up to 0.7 (25%). An electrode twice as thick moved two stacks' barriers by up to 0.07 eV (3%), and Quantum ESPRESSO matched VASP's PBEsol barriers to a mean of 0.01 eV (under 1%). The barriers' changes on switching also miss our mark. Eight are a mean of 0.7 eV (130%) from measured ones, which is worse than guessing no change. SrRuO₃'s screening length on BaTiO₃ is 2.1 and 3.4 times two measured ones. An electrode twice as thick moved two stacks' changes by 0.05 eV (14 and 10%). The four built-in voltages that we checked against measurements were a mean of 1.3 V (about 190%) off, and two had the wrong sign. These energies have no measured values to be checked against. Faces of nearly the same energy can have very different barriers, and the search can miss a lower one. Between HfO₂, Hf₀.₅Zr₀.₅O₂ and ZrO₂ on one electrode, beyond the usual shift between those films, 30% of the barriers differed by over 0.25 eV (14% of their mean), and the worst by 2.5 eV, which can reverse the change on switching. So such a difference may come from the face that was found, and not from the film or electrode.", "doubts": ["Some of these results are doubtful; see the notes after them."], "the_film's_bulk": {"lattice": "stress-free", "atoms_in_its_cell": 12, "that_cell's_r²SCAN+rVV10_edges_A": [5.636, 5.657, 4.96], "angles_deg": [90.0, 90.0, 119.9], "gaps_eV": {"r²SCAN+rVV10": 3.28, "PBEsol": 2.8, "LDA": 2.75, "RPBE": 2.94, "TASK": 3.93, "HSE06": 4.2}, "the_polar_phase's_r²SCAN+rVV10_polarisation_across_the_film_uC_per_cm2": 106.3, "its_PBEsol_optical_permittivity": 5.7}, "the_electrodes": {"crystal": "bcc Mo", "face": "Mo(110)", "r²SCAN+rVV10_bulk_a_b_c_A": [3.14, 3.14, 3.14], "principal_strains_to_fit_the_film_percent": [3.6, -4.3], "atomic_planes": 5, "atoms_in_its_first_plane": {"Mo": 12}}, "on_switching": {"about": "Each polarity has its own lowest interfaces, so these include any change in their bonding or registry, which a real electrode may not follow. The effective screening length is ε₀ times the barrier's change over the displacement field's, and is negative where that bonding outweighs the imperfect screening.", "the_bottom_electrode": {"electron_barrier_with_the_polarisation_pointing_away_less_towards_it_eV": {"r²SCAN+rVV10": -0.55, "PBEsol": -0.52, "LDA": -0.5, "RPBE": -0.53, "the_methods_agree_in_sign": "yes", "PBEsol_on_a_finer_k-mesh": -0.51}, "r²SCAN+rVV10_effective_screening_length_A": -0.021}, "the_top_electrode": {"electron_barrier_with_the_polarisation_pointing_away_less_towards_it_eV": {"r²SCAN+rVV10": -1.4, "PBEsol": -1.26, "LDA": -1.25, "RPBE": -1.27, "the_methods_agree_in_sign": "yes", "PBEsol_on_a_finer_k-mesh": -1.25}, "r²SCAN+rVV10_effective_screening_length_A": -0.054}, "built-in_voltage_as_the_top's_electron_barrier_less_the_bottom's_interpolated_to_no_displacement_field_V": {"the_methods_agree_in_sign": "yes"}, "mean_of_the_two_electron_barriers_upwards_less_downwards_eV": {"r²SCAN+rVV10": 0.43, "PBEsol": 0.37, "LDA": 0.38, "RPBE": 0.37, "the_methods_agree_in_sign": "yes"}, "energy_polarised_upwards_less_downwards_J_per_m2": {"r²SCAN+rVV10": -0.81, "PBEsol": -0.66, "LDA": -0.62, "RPBE": -0.86, "the_methods_agree_in_sign": "yes", "PBEsol_on_a_finer_k-mesh": -0.65}, "r²SCAN+rVV10_voltage_on_the_top_electrode_that_would_make_both_equally_stable_to_first_order_V": 0.35}, "what_the_change_does": {"about": "These are against the same capacitor with no change. The changed face was searched afresh, so they include any change in its reconstruction or registry, which can outweigh a small change's own effect.", "without_the_change": "It stays polar, with 103% of the bulk's polarisation across its middle.", "polarised_upwards": {"outcome": "It stays polar, with 105% of the bulk's polarisation across its middle.", "shift_of_the_top's_electron_barrier_eV": {"the_methods_agree_in_sign": "yes"}}, "polarised_downwards": {"outcome": "It stays polar, with 106% of the bulk's polarisation across its middle.", "shift_of_the_top's_electron_barrier_eV": {"r²SCAN+rVV10": -0.41, "PBEsol": -0.38, "LDA": -0.38, "RPBE": -0.38, "the_methods_agree_in_sign": "yes"}}}, "polarised_upwards": {"outcome": "It stays polar, with 105% of the bulk's polarisation across its middle.", "between_the_outermost_cation_planes_A": 17.58, "barriers_at_the_bottom_and_top_eV": {"HSE06's edges on r²SCAN+rVV10's line-up": {"for_electrons": [1.28, 2.39], "for_holes": [2.97, 1.86]}, "r²SCAN+rVV10": {"for_electrons": [0.94, 2.05], "for_holes": [2.39, 1.28]}, "PBEsol": {"for_electrons": [0.71, 1.7], "for_holes": [2.14, 1.14]}, "LDA": {"for_electrons": [0.68, 1.66], "for_holes": [2.12, 1.14]}, "RPBE": {"for_electrons": [0.81, 1.81], "for_holes": [2.19, 1.18]}, "PBEsol_on_a_finer_k-mesh": {"for_electrons": [0.72, 1.7], "for_holes": [2.13, 1.15]}}, "r²SCAN+rVV10_in_the_middle": {"upward_polarisation_of_its_structure_at_no_field_uC_per_cm2": 111.2, "upward_displacement_field_uC_per_cm2": 114.4, "strain_across_the_film_percent": 0.6}, "r²SCAN+rVV10_cation_planes_from_the_bottom": {"height_A": [0.0, 2.49, 4.98, 7.49, 9.98, 12.46, 14.96, 17.58], "cations'_offset_above_their_layer's_anions_A": [0.56, 0.53, 0.53, 0.54, 0.53, 0.52, 0.55, 0.63], "that_offset_in_the_bulk_A": [0.5, 0.5, 0.5, 0.5, 0.5, 0.5, 0.5, 0.5], "states_at_the_Fermi_level_per_eV_and_cation": [0.04, 0.0042, 0.00054, 9.2e-05, 0.00023, 0.0015, 0.013, 0.076], "cations'_mean_Bader_charge_e": [2.2, 2.24, 2.24, 2.24, 2.24, 2.24, 2.24, 1.14]}, "r²SCAN+rVV10_interfaces": {"bottom": {"outermost_cations_to_the_electrode's_first_plane_A": 2.55, "that_plane's_buckling_A": 0.29, "outermost_non-metals'_heights_beyond_those_cations_A": {"N": [0.21, 0.23, 0.41, 0.45, 0.65, 0.68, 0.7, 0.83, 0.87]}, "contacts_from_the_film_to_the_electrode": [{"pair": "N–Mo", "per_nm2": 20.5, "shortest_and_mean_A": [2.06, 2.34]}, {"pair": "Al–Mo", "per_nm2": 13.3, "shortest_and_mean_A": [2.66, 2.92]}, {"pair": "Sc–Mo", "per_nm2": 15.7, "shortest_and_mean_A": [2.75, 3.29]}], "Bader_charge_of_the_electrode's_nearer_half_e_per_nm2": 3.51, "outermost_non-metals'_mean_Bader_charges_e": {"N": -2.02}, "search": "PET-MAD relaxed 192 structures, and DFT tried 4. In J/m² over the chosen one they had 0.00, 0.31, 0.23, 0.30 in r²SCAN+rVV10, roughly, and 0.00, 0.25, 0.29, 0.30 on PET-MAD."}, "top": {"outermost_cations_to_the_electrode's_first_plane_A": 2.45, "that_plane's_buckling_A": 0.53, "outermost_non-metals'_heights_beyond_those_cations_A": {"N": [-0.77, -0.73, -0.71, -0.71, -0.69, -0.68, -0.55, -0.51, -0.37]}, "contacts_from_the_film_to_the_electrode": [{"pair": "N–Mo", "per_nm2": 1.2, "shortest_and_mean_A": [2.44, 2.44]}, {"pair": "Ga–Mo", "per_nm2": 24.1, "shortest_and_mean_A": [2.64, 2.86]}], "Bader_charge_of_the_electrode's_nearer_half_e_per_nm2": 0.57, "outermost_non-metals'_mean_Bader_charges_e": {"N": -1.69}, "search": "PET-MAD relaxed 192 structures, and DFT tried 4. In J/m² over the chosen one they had 0.17, 0.06, 0.08, 0.00 in r²SCAN+rVV10, roughly, and -0.06, -0.04, -0.02, 0.00 on PET-MAD."}}, "r²SCAN+rVV10_structure": {"formula": "Sc21N72Al42Ga9Mo60", "cell_A": [[5.636, 0.0, 0.0], [-2.818, 14.715, 0.0], [0.245, -2.826, 31.437]], "only_these_atoms_are_printed": "those from 0.7 Å inside the outermost cations' planes to 3.7 Å outside", "atoms_x_y_z_A": "Mo -0.53 10.31 -2.72; Mo 4.46 0.39 -2.65; Mo 1.84 7.59 -2.64; Mo 3.86 5.17 -2.61; Mo 0.72 12.55 -2.59; Mo 0.06 2.65 -2.54; Mo 1.70 0.12 -2.53; Mo -1.09 7.83 -2.51; Mo 2.71 2.78 -2.50; Mo 0.78 5.28 -2.47; Mo -2.29 12.53 -2.46; Mo 2.30 9.91 -2.43; N -0.90 11.62 -0.87; N 4.43 1.84 -0.83; N 1.90 12.92 -0.70; N 1.56 3.00 -0.68; N 1.72 6.63 -0.65; N -1.01 7.97 -0.45; N -0.87 4.91 -0.41; N 2.14 9.81 -0.23; N -0.82 14.66 -0.21; Sc 0.03 9.74 -0.09; Sc 5.57 0.06 -0.06; Sc 2.66 4.83 -0.05; Al 0.08 13.04 0.00; Al 2.72 1.63 0.01; Al 2.93 11.48 0.02; Al 2.84 8.07 0.04; Al -0.15 3.24 0.05; Al -0.03 6.53 0.08; N 2.86 1.61 16.90; N -0.02 6.55 16.90; N 0.05 9.76 17.03; N 2.76 4.88 17.07; N -2.80 14.68 17.21; Ga -0.92 4.88 17.54; Ga 2.00 9.81 17.54; Ga -0.83 14.66 17.58; Ga 1.85 3.18 17.58; Ga -0.95 11.40 17.58; Ga 1.85 12.96 17.58; Ga 1.82 6.58 17.59; Ga -0.97 8.15 17.62; Ga 4.71 1.68 17.62; Mo -2.73 14.63 19.65; Mo 2.05 4.78 19.88; Mo 0.09 7.17 20.00; Mo 0.95 9.78 20.00; Mo -1.84 9.81 20.02; Mo 2.90 7.33 20.04; Mo 1.00 2.40 20.07; Mo 1.95 12.18 20.12; Mo -0.88 12.24 20.13; Mo 0.03 14.64 20.14; Mo 3.84 2.35 20.15; Mo -0.85 4.78 20.18"}}, "polarised_downwards": {"outcome": "It stays polar, with 106% of the bulk's polarisation across its middle.", "between_the_outermost_cation_planes_A": 17.48, "barriers_at_the_bottom_and_top_eV": {"HSE06's edges on r²SCAN+rVV10's line-up": {"for_electrons": [1.83, 0.99], "for_holes": [2.54, 3.38]}, "r²SCAN+rVV10": {"for_electrons": [1.49, 0.65], "for_holes": [1.96, 2.8]}, "PBEsol": {"for_electrons": [1.23, 0.44], "for_holes": [1.73, 2.52]}, "LDA": {"for_electrons": [1.18, 0.41], "for_holes": [1.74, 2.5]}, "RPBE": {"for_electrons": [1.33, 0.53], "for_holes": [1.78, 2.57]}, "PBEsol_on_a_finer_k-mesh": {"for_electrons": [1.23, 0.45], "for_holes": [1.74, 2.51]}}, "r²SCAN+rVV10_in_the_middle": {"upward_polarisation_of_its_structure_at_no_field_uC_per_cm2": -112.1, "upward_displacement_field_uC_per_cm2": -114.6, "strain_across_the_film_percent": 0.6}, "r²SCAN+rVV10_cation_planes_from_the_bottom": {"height_A": [0.0, 2.52, 5.02, 7.51, 10.01, 12.5, 15.02, 17.48], "cations'_offset_above_their_layer's_anions_A": [-0.56, -0.53, -0.53, -0.53, -0.53, -0.54, -0.51, -0.85], "that_offset_in_the_bulk_A": [-0.5, -0.5, -0.5, -0.5, -0.5, -0.5, -0.5, -0.5], "states_at_the_Fermi_level_per_eV_and_cation": [0.054, 0.011, 0.0013, 0.00025, 0.00013, 0.00081, 0.0042, 0.051], "cations'_mean_Bader_charge_e": [2.04, 2.23, 2.24, 2.24, 2.24, 2.24, 2.24, 1.29]}, "r²SCAN+rVV10_interfaces": {"bottom": {"outermost_cations_to_the_electrode's_first_plane_A": 2.58, "that_plane's_buckling_A": 0.43, "outermost_non-metals'_heights_beyond_those_cations_A": {"N": [-0.67, -0.63, -0.62, -0.61, -0.58, -0.58, -0.55, -0.51, -0.31]}, "contacts_from_the_film_to_the_electrode": [{"pair": "N–Mo", "per_nm2": 1.2, "shortest_and_mean_A": [2.61, 2.61]}, {"pair": "Al–Mo", "per_nm2": 19.3, "shortest_and_mean_A": [2.74, 3.0]}, {"pair": "Sc–Mo", "per_nm2": 18.1, "shortest_and_mean_A": [2.77, 3.49]}], "Bader_charge_of_the_electrode's_nearer_half_e_per_nm2": -3.31, "outermost_non-metals'_mean_Bader_charges_e": {"N": -2.23}, "search": "PET-MAD relaxed 192 structures, and DFT tried 4. In J/m² over the chosen one they had 0.00, 0.04, 0.25, 0.27 in r²SCAN+rVV10, roughly, and 0.00, 0.20, 0.25, 0.26 on PET-MAD."}, "top": {"outermost_cations_to_the_electrode's_first_plane_A": 2.48, "that_plane's_buckling_A": 0.49, "outermost_non-metals'_heights_beyond_those_cations_A": {"N": [0.18, 0.21, 0.44, 0.61, 0.65, 0.89, 1.02, 1.02, 2.64]}, "contacts_from_the_film_to_the_electrode": [{"pair": "N–Mo", "per_nm2": 25.3, "shortest_and_mean_A": [1.99, 2.2]}, {"pair": "Ga–Mo", "per_nm2": 25.3, "shortest_and_mean_A": [2.52, 2.91]}], "this_face_has_reacted": "The electrode took 4 of the film's N in each cell, against 9 of its cations in a plane.", "Bader_charge_of_the_electrode's_nearer_half_e_per_nm2": 5.96, "outermost_non-metals'_mean_Bader_charges_e": {"N": -1.52}, "search": "PET-MAD relaxed 192 structures, and DFT tried 4. In J/m² over the chosen one they had 0.00, 0.04, 0.10, 0.13 in r²SCAN+rVV10, roughly, and 0.00, 0.04, 0.04, 0.11 on PET-MAD."}}, "r²SCAN+rVV10_structure": {"formula": "Ga9N72Sc21Al42Mo60", "cell_A": [[5.636, 0.0, 0.0], [-2.818, 14.715, 0.0], [2.298, -4.463, 31.417]], "only_these_atoms_are_printed": "those from 0.7 Å inside the outermost cations' planes to 3.7 Å outside", "atoms_x_y_z_A": "Mo 3.09 0.03 -2.74; Mo -1.67 9.85 -2.73; Mo 1.23 2.46 -2.67; Mo 4.03 2.40 -2.66; Mo -0.74 4.84 -2.65; Mo 2.17 4.86 -2.59; Mo -0.66 12.30 -2.56; Mo 2.98 7.44 -2.55; Mo 0.15 7.28 -2.55; Mo 2.15 12.21 -2.54; Mo 1.08 9.80 -2.44; Mo 0.28 0.05 -2.30; Al -1.88 13.02 -0.08; Al 0.96 1.72 -0.04; Al 0.98 11.46 -0.02; Al 3.84 6.51 -0.02; Al 3.77 3.29 0.00; Al 1.05 8.14 0.01; Sc 3.67 0.01 0.02; Sc -1.85 9.84 0.03; Sc 0.91 4.87 0.08; N 0.17 0.01 0.31; N 0.26 9.79 0.51; N 2.99 4.92 0.55; N -0.10 12.90 0.58; N 2.84 8.02 0.58; N -0.02 6.68 0.61; N 2.74 1.81 0.62; N 2.75 11.61 0.63; N -0.09 3.12 0.67; Ga 0.05 6.55 17.36; Ga 2.92 4.94 17.36; Ga 0.17 9.56 17.38; Ga 0.06 3.37 17.40; Ga 2.95 8.01 17.43; Ga 2.88 1.83 17.48; Ga -0.22 13.19 17.61; Ga 2.71 11.70 17.63; N 3.73 0.15 17.67; Ga 2.82 14.45 17.69; N 1.03 4.98 17.70; N 1.13 8.00 17.92; N 3.90 6.45 18.09; N 3.86 3.39 18.13; N -1.53 9.31 18.37; N 1.17 10.74 18.50; N 1.20 2.26 18.51; Mo -1.92 12.81 19.66; Mo 0.98 12.38 19.81; Mo 2.74 10.19 19.88; Mo 1.34 0.76 19.93; Mo -0.47 2.92 19.99; Mo -1.31 7.76 20.00; Mo 0.75 5.33 20.01; Mo 1.41 7.71 20.01; Mo 2.58 3.01 20.02; Mo 4.26 0.43 20.03; Mo -0.28 10.19 20.04; N -0.22 13.95 20.12; Mo 3.49 5.41 20.15"}}, "notes_on_the_results": {"doubts": ["With the film polarised downwards, the top face reacted in the search and isn't abrupt, as the electrode took 4 of the film's N in each cell, against 9 of its cations in a plane."]}, "run_times": ["r²SCAN+rVV10 relaxation of the film's bulk crystal in VASP (12 atoms): 1,844 s on 32 vCPUs (AMD EPYC).", "r²SCAN+rVV10, PBEsol, LDA, RPBE, TASK band edges of the film's bulk crystal in VASP (12 atoms): 82 s on 32 vCPUs (Intel Xeon).", "HSE06 band edges of the film's bulk crystal in VASP (12 atoms): 927 s on 32 vCPUs (AMD EPYC).", "r²SCAN+rVV10 Berry phases and PBEsol optical permittivity of the film's bulk crystal in VASP (12 atoms): 672 s on 32 vCPUs (AMD EPYC).", "r²SCAN+rVV10 relaxation of an electrode's bulk crystal in VASP (2 atoms): 164 s on 16 vCPUs (AMD EPYC).", "search for an interface's structure with the learned potential PET-MAD, 4 runs (132 atoms): 606 to 891 s each on 32 vCPUs (AMD EPYC).", "first relaxation of a capacitor with the learned potential PET-MAD, 18 runs (168 to 204 atoms): 15 to 35 s each on 8 vCPUs (AMD EPYC).", "r²SCAN+rVV10 relaxation of a capacitor in VASP, with steps from PET-MAD, 20 runs (168 to 204 atoms): 2,495 to 11,383 s each on 32 vCPUs (AMD EPYC, Intel Xeon).", "r²SCAN+rVV10 single point of a capacitor in VASP, with Bader charges by critic2, 3 runs (204 atoms): 1,691 to 2,881 s each on 32 vCPUs (AMD EPYC, Intel Xeon).", "PBEsol, LDA, RPBE single points of a capacitor in VASP, 3 runs (204 atoms): 2,003 to 2,686 s each on 32 vCPUs (AMD EPYC, Intel Xeon).", "PBEsol single point of a capacitor in VASP, 3 runs (204 atoms): 1,101 to 1,897 s each on 32 vCPUs (Intel Xeon).", "r²SCAN+rVV10 single point of a capacitor with spin in VASP, 3 runs (204 atoms): 2,960 to 5,090 s each on 32 vCPUs (AMD EPYC, Intel Xeon).", "single points of a capacitor in VASP, with no result, 2 runs: 2,474 to 4,954 s each on 32 vCPUs (AMD EPYC).", "r²SCAN+rVV10 band edges and Berry phase of a crystal that repeats the film's middle in VASP, 3 runs (12 atoms): 83 to 150 s each on 32 vCPUs (AMD EPYC).", "TASK single point of a capacitor in VASP (204 atoms): 3,376 s on 32 vCPUs (AMD EPYC)."]}